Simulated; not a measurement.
{"formula": "VNICl3", "space_group": "P-1", "property": "spin–orbit splittings at the band edges", "method": {"name": "r²SCAN with spin–orbit coupling", "program": "dft", "known_error": "In our tests on 11 semiconductors with no atom heavier than tellurium, r²SCAN's split-off energies were typically 5% under the measured ones (in Carrier and Wei, arXiv:cond-mat/0403409), while its gaps are usually too narrow, and its spin splittings have had only one test against measurement (Sakano et al., arXiv:1205.3005)."}, "notes": ["The bands, and so the gap, were made self-consistent with spin–orbit coupling, with no atom moved.", "The crystal has an inversion, which with time reversal keeps every level twofold, so no band's spins are split.", "Coordinates of k are in the reciprocal axes of the conventional cell.", "The remaining notes are on the crystal's structure and ground state.", "In our tests on five chlorides and bromides, the gap in r²SCAN with a U was up to 1.5 eV too narrow."], "structure": {"cell": {"a": 5.899, "b": 7.602, "c": 8.253, "alpha": 61.32, "beta": 86.58, "gamma": 73.02}, "sites": [["V", "2i", 0.2421, 0.0322, 0.3502], ["N", "2i", 0.1937, 0.9155, 0.2416], ["I", "2i", 0.2071, 0.6922, 0.1813], ["Cl", "2i", 0.1521, 0.7695, 0.6412], ["Cl", "2i", 0.2829, 0.3297, 0.1091], ["Cl", "2i", 0.3629, 0.1565, 0.5751]], "relaxed_in": "r²SCAN+U+rVV10 (U = 1 eV on V)", "starting_structure": "a measured one from the Crystallography Open Database"}, "values": {"r²SCAN_gap_without_the_coupling_eV": 1.3, "r²SCAN_gap_with_the_coupling_eV": 1.22, "valence_top_at": "near k = (0.08, 0.54, 0.33)", "conduction_bottom_at": "near k = (0.17, 0.17, −0.17)", "valence_spin_splitting_meV": 0, "valence_spin_splitting_coefficient_α_eV_Å": 0, "conduction_spin_splitting_meV": 0, "conduction_spin_splitting_coefficient_α_eV_Å": 0}, "ground_state": {"method": "r²SCAN+U+rVV10", "program": "dft", "energy_above_hull_meV_per_atom": 368, "magnetic_order": "none"}, "notes_on_the_results": {"notes": ["Without the coupling, neither edge is a threefold level that lies clear of the other bands, so no split-off energy is given."]}, "run_times": {"this_property": ["r²SCAN single point (12 atoms, 36 k-points): 17 s on 4 vCPUs (Intel Xeon).", "r²SCAN single point (12 atoms, 144 k-points): 19 s on 16 vCPUs (Intel Xeon).", "r²SCAN single point with band energies, 2 runs (12 atoms, 36 k-points): 6 s (bands at 77 k-points) and 9 s (bands at 146 k-points) on 16 vCPUs.", "r²SCAN single point with band energies (12 atoms, 36 k-points, bands at 15 k-points): 13 s on 4 vCPUs (Intel Xeon).", "r²SCAN+SOC single point with band energies (12 atoms, 36 k-points, with a search for the band edges over many further k-points): 29 s on 16 vCPUs (Intel Xeon).", "Together these used 19 vCPU-minutes."]}}